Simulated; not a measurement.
{"material": "amorphous Co₇₂P₁₉B₉", "nominal_atomic_percent": {"B": 9.0, "Co": 72.0, "P": 19.0}, "how_its_cells_were_made": "The learned potential PET-OMat-S 1.0 cooled 4 melts of about 100 atoms (starting temperature 2300 to 2600 K) at 64 to 72 K/ps, with its pressure corrected to DFT's, to 45% of their starting temperature, and then to 300 K in a few ps. VASP, in r²SCAN at one k-point, with collinear spin from a ferromagnetic start, then relaxed each glass's atoms and volume at 0 K. So fast a quench leaves more disorder than a real glass has, and the composition may really crystallise or unmix.", "cell": "Number 1 of 4. One cell's values scatter about the glass's.", "atoms_in_the_cell": {"B": 9, "Co": 72, "P": 19}, "structure": {"method": "A learned potential's quench, relaxed in r²SCAN by VASP.", "cubic_cell_side_angstrom": 10.145, "positions_angstrom": {"B": [[9.13, 6.39, 6.85], [0.9, 2.81, 8.4], [6.76, 9.74, 7.46], [1.11, 3.69, 6.83], [6.34, 3.77, 6.59], [9.98, 9.31, 9.92], [8.09, 3.36, 7.15], [9.85, 6.03, 5.24], [7.16, 1.14, 10.06]], "Co": [[5.73, 6.05, 7.18], [2.4, 6.49, 9.8], [0.74, 9.74, 1.67], [2.27, 4.42, 8.38], [1.69, 0.92, 3.49], [6.06, 9.72, 9.4], [9.57, 1.94, 7.22], [1.38, 2.71, 4.99], [3.05, 4.29, 0.55], [5.53, 2.16, 9.41], [6.6, 0.14, 1.7], [4.46, 2.32, 1.43], [0.86, 3.48, 0.09], [8.47, 9.76, 6.26], [8.85, 6.03, 1.18], [9.61, 3.93, 5.69], [9.56, 4.46, 8.09], [8.19, 8.42, 0.33], [4.77, 6.74, 3.66], [2.95, 8.65, 3.26], [5.24, 9.33, 3.55], [9.67, 9.6, 4.06], [6.92, 1.67, 7.63], [4.49, 0.64, 7.61], [0.44, 7.59, 0.76], [2.11, 9.12, 9.62], [8.4, 0.09, 8.76], [6.71, 5.1, 2.26], [2.49, 1.15, 1.12], [2.67, 8.89, 6.85], [7.68, 5.24, 6.04], [5.01, 2.34, 5.93], [9.18, 3.5, 1.77], [5.79, 1.77, 3.58], [5.65, 4.33, 4.63], [5.46, 4.32, 0.23], [4.62, 3.78, 7.85], [1.82, 3.43, 2.42], [4.31, 7.93, 9.26], [8.54, 2.57, 9.43], [8.83, 5.21, 3.69], [8.55, 7.48, 4.86], [0.28, 9.43, 7.95], [1.0, 5.75, 6.75], [3.38, 6.54, 7.36], [6.88, 2.59, 1.35], [0.6, 1.11, 9.52], [3.58, 2.74, 4.07], [0.55, 7.27, 3.59], [7.55, 2.5, 5.4], [2.96, 4.45, 6.06], [4.49, 4.4, 2.41], [8.83, 0.75, 0.94], [0.26, 7.96, 6.15], [4.56, 6.53, 1.13], [7.58, 7.72, 7.42], [2.53, 6.94, 5.1], [4.22, 9.29, 1.23], [2.97, 2.32, 9.21], [3.59, 0.42, 5.19], [1.2, 4.98, 4.39], [9.53, 7.17, 8.65], [6.69, 6.55, 9.58], [6.38, 8.0, 5.29], [2.81, 2.28, 6.78], [1.07, 0.52, 5.96], [6.09, 0.29, 5.66], [7.13, 7.83, 2.71], [2.41, 5.99, 2.38], [5.19, 8.48, 7.27], [8.32, 1.42, 3.16], [6.95, 4.31, 8.42]], "P": [[0.36, 5.58, 9.84], [4.37, 5.66, 9.09], [2.54, 7.91, 1.3], [3.44, 5.09, 4.14], [7.53, 3.41, 3.41], [9.6, 1.59, 4.92], [0.39, 5.16, 2.34], [4.06, 0.48, 9.77], [9.2, 8.24, 2.34], [7.37, 9.76, 3.96], [3.82, 0.7, 2.9], [0.44, 1.82, 1.72], [2.08, 0.58, 7.93], [1.53, 9.01, 4.72], [7.69, 4.45, 0.29], [1.53, 7.5, 8.06], [4.23, 8.31, 5.3], [6.04, 8.18, 0.89], [6.83, 6.18, 4.18]]}}, "density": {"method": "The volume that VASP's r²SCAN gave after the learned potential's quench.", "known_error": "Against 31 measured amorphous metals it was 3% high on average, and its root-mean-square error in a change was 9%.", "g_per_cm3": 7.84}}